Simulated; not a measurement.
{"formula": "Y4ZnInO", "space_group": "Cmcm", "property": "Bader charges", "method": {"name": "r²SCAN, with Bader's analysis of the density", "program": "our DFT code", "known_error": "In our tests on over 100 crystals, our DFT code's and VASP's mean charges of an element differed by 0.01 e in the median, and by about 0.3 e at most, in perchlorates, where our DFT code's match a calculation with all the electrons."}, "notes": ["Sites are numbered by element in the order of the structure's list, and are given only where an element's atoms differ by 0.05 e or more.", "A Bader charge is not an oxidation state: in a salt it's usually smaller, and in an alloy it also counts how the atoms share the space.", "Our own script averages the atoms' charges, and gives any maximum of the density on a bond between two like atoms of a non-metal or metalloid to those atoms.", "Electrons between the atoms, as in an electride, count as an atom's unless the density has a maximum there."], "values": {"mean_charges_e": {"Y": 1.51, "Zn": -2.16, "In": -2.32, "O": -1.55}, "charges_of_unlike_sites_e": {"Y1": 1.51, "Y2": 1.58, "Y3": 1.47}, "mean_basin_volumes_Å3": {"Y": 18.3, "Zn": 37.7, "In": 43.6, "O": 13.4}}, "structure": {"cell": {"a": 6.524, "b": 15.747, "c": 6.543}, "sites": [["Y", "4c", 0, 0.0678, 0.25], ["Y", "4c", 0, 0.4175, 0.25], ["Y", "8d", 0.25, 0.25, 0], ["Zn", "4c", 0, 0.8788, 0.25], ["In", "4c", 0, 0.6119, 0.25], ["O", "4c", 0, 0.2555, 0.25]], "relaxed_in": "r²SCAN", "starting_structure": "a calculated one from the Alexandria database"}, "ground_state": {"method": "r²SCAN", "program": "our DFT code", "energy_above_hull_meV_per_atom": 93, "magnetic_order": "none"}, "run_times": {"this_property": ["Our DFT code, r²SCAN single point with Bader charges (14 atoms, 288 k-points): 29 s on 16 vCPUs (Intel Xeon)."]}}